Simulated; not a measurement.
{"material": "amorphous SiO₂/largely crystalline HfO₂ with an oxide layer of 75% Pb and 25% Sr", "family": "dipole layers between amorphous silica and largely crystalline hafnia", "design": {"dopant": "Pb", "codopant": "Sr", "share": 25}, "added_cations_1e14_per_cm2": {"Pb": 5.44, "Sr": 1.81}, "method": "Learned potentials made this structure. NEP89 quenched the two films, and PET-MAD relaxed them, and then, with every mass set to 25 u, melted the middle of the stack at 5000 K, held it at 3200 K for 4.5 ps, cooled it to 1400 K in 9 ps and then to 100 K, and relaxed it. r²SCAN at 500 eV (PAW, Γ point, dipole correction) then relaxed it for up to 12 steps, towards 0.12 eV/Å. Atoms tagged 0 stayed where the potentials put them, and those tagged 2 moved as one body. The undoped stacks' and crystalline oxides' values were calculated beforehand in the DFT code, with the same PAW files. A threshold shift is the vacuum step of a blank, which is the same stack with a layer of HfO₂, less this stack's.", "check_against_measurements": "This method missed its check: for six elements, differences between mean shifts were 0.32 V off, where 0.25 was allowed and predicting no change gives 0.44. That supports a large change's direction, and not its size. The other quantities are unchecked. No measured shift was compared for Pb. Measured with Sr alone, in other stacks: the most negative of five caps of unknown dose (Kirsch et al., Applied Physics Letters, 2008), whose shifts were 0.25 to 0.6 V in size (Sivasubramani et al., VLSI Symposium 2007).", "limits": "There is no silicon channel, gate metal or fixed charge, and the layer was put at the interface by hand. The potentials have no explicit long-range electrostatics. PET-MAD's energies favour large dipoles more than r²SCAN's do, so it probably exaggerates differences between layers. The slab's free faces can set its gap. The melt's height is fixed by an assumed volume for each oxide, which the added thickness mostly repeats.", "note": "This is one small glass. Its step scatters from glass to glass by 0.6 to 1.2 V, depending on the layer, so only the mean of many is a prediction. A state's shares are as the DFT code divides it among the atoms, and another division would give other shares.", "zero_of_the_shifts": "The blank only adds HfO₂ to HfO₂, which should shift nothing, yet its vacuum step lies 0.26 ± 0.05 V from that of the stack with no layer, for an unknown cause. So the zero of these shifts is unsure by about that much, and those from the blank were mostly more negative than the measured ones.", "threshold_shift_of_all_cells_V": {"mean": -1.01, "standard_error": 0.082, "cells": 128, "mean_from_the_stack_with_no_layer": -0.745}, "r2SCAN": {"vacuum_step_hafnia_less_silica_eV": -0.403, "slab_gap_eV": 2.692, "highest_filled_state_shares": {"Si": 0.0, "O": 0.76, "Hf": 0.05, "Sr": 0.0, "Pb": 0.19}, "lowest_empty_state_shares": {"Si": 0.01, "O": 0.39, "Hf": 0.03, "Sr": 0.04, "Pb": 0.54}, "threshold_shift_V": -1.141, "largest_force_left_eV_per_angstrom": 0.439, "dopants": {"Pb": {"effective_coordination_number": 3.21, "oxygen_bond_angstrom": 2.332, "share_of_its_oxygens_on_Si": 0.21, "share_of_its_oxygens_on_Hf": 0.79}, "Sr": {"effective_coordination_number": 5.2, "oxygen_bond_angstrom": 2.556, "share_of_its_oxygens_on_Si": 0.1, "share_of_its_oxygens_on_Hf": 0.9}}, "Si_O_Si_bridges": 46, "oxygens_on_one_Si": 4, "O_O_bonds": 0}, "structure_from_the_learned_potentials": {"cell_angstrom": [10.5, 10.5, 29.0], "elements": "Si O Si Si Si O O O O Si O O Si O O O O O Si O O Si O O Si Si O Si O Si O O O O Si O O Si O Si O O O Si Si O Si Si Si O Si O O O Si O O O O O O O O Si O O O O O Si O O Hf O Hf O O O O O O Hf O O O Hf Hf O Hf O O Hf Hf Hf O O Hf O Hf O O Hf Hf Hf O Hf O O O Hf O O Hf Hf Hf O O O O O O Hf O O Hf O O O O O O O O O O Hf O O Hf Hf O O O O O O Sr Pb Pb O Sr O Pb Pb Pb Pb O O O O", "tags": "0000100111000100000111001101100111011011100001101100001110011011110010002212121222122121222221112111211221222211221221211221112222211111121111111111111111111111", "positions_angstrom": [[8.664, 9.329, 6.014], [10.185, 8.838, 5.953], [7.684, 6.596, 5.867], [7.259, 2.282, 8.293], [7.886, 9.534, 12.532], [2.057, 10.131, 5.935], [5.978, 1.662, 7.5], [2.737, 5.662, 11.234], [6.286, 9.42, 12.241], [2.814, 2.38, 8.826], [9.453, 3.037, 5.021], [3.985, 9.291, 7.411], [4.941, 5.082, 6.041], [10.049, 10.225, 9.369], [10.035, 4.465, 7.27], [1.264, 8.725, 7.999], [8.048, 9.364, 7.534], [1.68, 3.224, 8.067], [7.469, 8.053, 8.334], [4.576, 7.5, 11.716], [3.586, 7.32, 9.304], [2.05, 9.799, 12.091], [6.226, 5.941, 5.524], [8.746, 0.332, 5.404], [5.268, 4.377, 8.966], [4.004, 6.446, 10.615], [8.416, 2.32, 7.178], [9.148, 0.764, 10.22], [4.145, 3.226, 9.126], [5.539, 1.998, 5.954], [4.389, 0.881, 5.683], [8.454, 5.824, 11.089], [10.33, 7.683, 10.107], [7.856, 1.375, 9.484], [3.386, 0.126, 6.725], [2.299, 1.833, 10.244], [0.654, 4.9, 9.776], [2.026, 5.938, 5.888], [8.58, 0.109, 11.564], [4.869, 9.105, 11.547], [6.744, 3.695, 8.915], [6.88, 1.986, 5.031], [7.811, 8.13, 5.266], [4.512, 8.522, 8.712], [0.859, 4.606, 8.184], [10.142, 1.97, 10.7], [1.142, 2.004, 11.324], [1.22, 8.806, 6.378], [1.267, 5.007, 11.283], [5.153, 5.37, 10.241], [9.922, 4.499, 5.641], [8.8, 5.603, 5.245], [1.813, 5.718, 7.489], [5.887, 7.891, 8.193], [8.893, 7.315, 10.833], [1.314, 3.493, 11.949], [3.497, 6.453, 19.037], [4.932, 5.23, 7.644], [3.539, 5.602, 5.422], [4.855, 9.502, 9.974], [1.38, 0.789, 12.38], [0.9, 5.006, 5.124], [3.68, 9.942, 12.281], [0.605, 8.977, 9.466], [7.822, 8.112, 9.892], [8.763, 8.134, 12.295], [4.967, 3.49, 5.73], [1.839, 7.519, 5.635], [1.762, 9.391, 10.534], [8.409, 1.913, 5.607], [7.998, 6.759, 7.482], [3.024, 1.074, 7.968], [6.336, 5.31, 22.454], [7.448, 3.56, 22.163], [5.22, 0.13, 19.794], [10.169, 0.058, 21.966], [0.329, 5.759, 12.36], [7.779, 1.811, 23.977], [8.396, 9.45, 16.696], [4.97, 1.807, 23.929], [10.168, 3.553, 21.961], [3.672, 0.057, 23.552], [1.401, 0.556, 17.918], [2.2, 0.056, 22.16], [7.45, 0.062, 22.164], [3.037, 9.748, 17.147], [1.085, 1.807, 22.442], [8.581, 1.549, 16.227], [1.086, 8.807, 22.445], [2.528, 8.808, 23.975], [2.527, 1.81, 23.968], [8.924, 3.557, 23.55], [1.086, 5.306, 22.444], [8.239, 0.502, 18.022], [9.384, 10.024, 19.276], [8.724, 2.312, 18.972], [6.337, 8.811, 22.452], [4.374, 9.001, 15.822], [0.659, 0.057, 19.718], [1.024, 5.396, 20.282], [4.92, 0.06, 21.969], [1.537, 7.046, 18.974], [9.386, 3.419, 16.244], [8.924, 0.06, 23.552], [7.781, 5.308, 23.979], [10.498, 3.757, 19.724], [10.222, 1.808, 23.922], [4.971, 5.309, 23.928], [2.198, 7.057, 22.161], [6.334, 1.81, 22.453], [5.678, 2.578, 15.064], [2.411, 3.467, 18.88], [3.673, 7.056, 23.553], [3.67, 3.557, 23.552], [7.224, 3.663, 19.258], [10.167, 7.056, 21.962], [4.97, 8.807, 23.925], [3.225, 1.105, 16.18], [2.527, 5.307, 23.974], [9.087, 4.845, 14.861], [6.186, 2.042, 20.315], [8.926, 7.058, 23.553], [7.78, 8.814, 23.979], [0.761, 1.927, 20.369], [4.061, 3.24, 19.953], [6.016, 5.175, 20.352], [4.919, 7.058, 21.969], [10.222, 5.305, 23.918], [4.919, 3.558, 21.97], [2.199, 3.559, 22.157], [10.222, 8.803, 23.921], [10.256, 6.797, 18.136], [1.258, 8.678, 20.192], [6.076, 8.83, 20.378], [7.498, 4.073, 17.189], [5.258, 7.001, 19.712], [8.761, 4.819, 19.801], [7.448, 7.061, 22.169], [1.963, 2.576, 17.104], [5.485, 4.015, 16.404], [8.023, 9.975, 14.044], [6.654, 6.934, 18.388], [3.645, 1.373, 19.924], [5.233, 3.548, 18.365], [0.184, 3.784, 17.708], [3.986, 9.412, 18.789], [7.954, 6.793, 16.519], [9.87, 10.418, 15.303], [3.539, 2.362, 14.333], [6.297, 0.435, 18.085], [6.174, 0.16, 15.542], [0.61, 2.53, 15.573], [8.764, 7.247, 19.784], [3.689, 6.962, 15.436], [0.158, 7.259, 13.956], [8.856, 4.286, 12.63], [1.473, 8.746, 13.131], [2.024, 8.046, 17.166], [5.591, 5.861, 15.724], [3.367, 3.785, 16.137]]}, "structure_after_r2SCAN": {"cell_angstrom": [10.5, 10.5, 29.0], "elements": "Si O Si Si Si O O O O Si O O Si O O O O O Si O O Si O O Si Si O Si O Si O O O O Si O O Si O Si O O O Si Si O Si Si Si O Si O O O Si O O O O O O O O Si O O O O O Si O O Hf O Hf O O O O O O Hf O O O Hf Hf O Hf O O Hf Hf Hf O O Hf O Hf O O Hf Hf Hf O Hf O O O Hf O O Hf Hf Hf O O O O O O Hf O O Hf O O O O O O O O O O Hf O O Hf Hf O O O O O O Sr Pb Pb O Sr O Pb Pb Pb Pb O O O O", "tags": "0000100111000100000111001101100111011011100001101100001110011011110010002212121222122121222221112111211221222211221221211221112222211111121111111111111111111111", "positions_angstrom": [[8.664, 9.329, 6.014], [10.185, 8.838, 5.953], [7.684, 6.596, 5.867], [7.259, 2.282, 8.293], [7.877, 9.588, 12.538], [2.057, 10.131, 5.935], [5.978, 1.662, 7.5], [2.74, 5.668, 11.225], [6.27, 9.516, 12.213], [2.814, 2.379, 8.832], [9.453, 3.037, 5.021], [3.985, 9.291, 7.411], [4.941, 5.082, 6.041], [10.051, 10.265, 9.364], [10.035, 4.465, 7.27], [1.264, 8.725, 7.999], [8.048, 9.364, 7.534], [1.68, 3.224, 8.067], [7.469, 8.053, 8.334], [4.58, 7.53, 11.696], [3.582, 7.319, 9.29], [2.011, 9.814, 12.154], [6.226, 5.941, 5.524], [8.746, 0.332, 5.404], [5.264, 4.383, 8.97], [4.001, 6.467, 10.614], [8.416, 2.32, 7.178], [9.155, 0.798, 10.234], [4.149, 3.224, 9.116], [5.539, 1.998, 5.954], [4.389, 0.881, 5.683], [8.461, 5.89, 10.975], [10.313, 7.733, 10.091], [7.855, 1.383, 9.48], [3.386, 0.126, 6.725], [2.306, 1.843, 10.248], [0.643, 4.93, 9.754], [2.026, 5.938, 5.888], [8.586, 0.189, 11.599], [4.853, 9.143, 11.544], [6.74, 3.7, 8.894], [6.88, 1.986, 5.031], [7.811, 8.13, 5.266], [4.512, 8.522, 8.712], [0.859, 4.606, 8.184], [10.15, 2.013, 10.674], [1.141, 2.032, 11.321], [1.22, 8.806, 6.378], [1.246, 5.037, 11.264], [5.144, 5.374, 10.244], [9.922, 4.499, 5.641], [8.8, 5.603, 5.245], [1.813, 5.718, 7.489], [5.887, 7.891, 8.193], [8.882, 7.41, 10.847], [1.311, 3.527, 11.922], [3.634, 7.909, 18.694], [4.932, 5.23, 7.644], [3.539, 5.602, 5.422], [4.831, 9.52, 9.96], [1.369, 0.835, 12.389], [0.9, 5.006, 5.124], [3.66, 9.947, 12.293], [0.608, 9.017, 9.48], [7.818, 8.185, 9.874], [8.666, 8.187, 12.281], [4.967, 3.49, 5.73], [1.839, 7.519, 5.635], [1.74, 9.416, 10.575], [8.409, 1.913, 5.607], [7.998, 6.759, 7.482], [3.024, 1.074, 7.968], [6.538, 6.917, 22.058], [7.65, 5.168, 21.767], [5.279, 1.73, 19.458], [10.371, 1.665, 21.57], [0.33, 5.834, 12.313], [7.98, 3.418, 23.581], [8.361, 10.624, 16.591], [5.172, 3.415, 23.533], [10.37, 5.16, 21.566], [3.874, 1.665, 23.156], [1.47, 2.061, 17.636], [2.402, 1.664, 21.764], [7.651, 1.67, 21.768], [3.14, 11.245, 16.922], [1.286, 3.414, 22.047], [8.592, 2.589, 15.771], [1.288, 10.415, 22.049], [2.73, 10.416, 23.579], [2.729, 3.417, 23.572], [9.126, 5.165, 23.154], [1.288, 6.914, 22.048], [8.13, 1.804, 17.685], [9.319, 11.507, 19.028], [8.745, 3.712, 18.18], [6.539, 10.419, 22.056], [4.418, 10.425, 15.604], [0.575, 1.625, 19.421], [1.282, 6.947, 19.946], [5.122, 1.668, 21.573], [1.705, 8.639, 18.716], [9.25, 4.491, 16.146], [9.125, 1.667, 23.156], [7.982, 6.916, 23.584], [10.757, 5.372, 19.304], [10.424, 3.416, 23.526], [5.172, 6.916, 23.532], [2.4, 8.665, 21.766], [6.536, 3.418, 22.057], [5.778, 3.845, 14.769], [2.375, 5.044, 18.416], [3.874, 8.664, 23.158], [3.872, 5.165, 23.156], [7.275, 5.14, 18.905], [10.369, 8.664, 21.566], [5.172, 10.414, 23.529], [3.236, 2.502, 15.827], [2.729, 6.915, 23.578], [9.054, 5.927, 14.627], [6.582, 3.447, 19.9], [9.128, 8.665, 23.157], [7.982, 10.421, 23.583], [0.848, 3.519, 19.964], [3.959, 5.029, 19.586], [6.238, 6.803, 19.934], [5.121, 8.665, 21.573], [10.424, 6.913, 23.522], [5.121, 5.165, 21.574], [2.401, 5.167, 21.761], [10.424, 10.41, 23.525], [10.506, 8.208, 17.859], [1.345, 10.318, 19.839], [6.286, 10.462, 19.959], [7.435, 5.49, 16.828], [5.388, 8.643, 19.302], [8.907, 6.21, 19.318], [7.65, 8.668, 21.773], [1.925, 3.949, 16.692], [5.461, 5.334, 16.05], [8.009, 10.064, 14.058], [6.656, 8.518, 17.891], [3.835, 3.139, 19.637], [5.229, 5.099, 18.079], [0.209, 5.186, 17.278], [4.042, 10.875, 18.622], [7.78, 8.038, 15.935], [9.85, 11.178, 15.094], [3.694, 3.602, 13.969], [6.173, 1.897, 17.62], [6.29, 1.305, 15.154], [0.56, 3.871, 15.228], [8.837, 8.718, 19.287], [3.674, 8.375, 15.31], [0.762, 6.786, 14.358], [8.797, 4.649, 12.7], [1.441, 8.806, 13.221], [2.084, 9.616, 16.918], [5.607, 7.114, 15.298], [3.358, 5.122, 15.673]]}, "run_times": ["melt and quench of 2 cells with the learned potential PET-MAD, 64 runs (160 atoms): 2,044 to 4,398 s each on 4 vCPUs (AMD EPYC, Intel Xeon).", "r²SCAN relaxation, 128 runs (160 atoms): 132 to 1,260 s each on 16 vCPUs (AMD EPYC, Intel Xeon).", "HSE06 single point, 4 runs (160 atoms): 402 to 963 s each on 16 vCPUs (AMD EPYC, Intel Xeon)."]}